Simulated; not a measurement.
{"formula": "TiCr2Ni9", "space_group": "P4/mmm", "property": "optical response and colour of a metal", "method": {"name": "r²SCAN", "program": "dft", "known_error": "In our tests on 21 metals, its reflectance near 633 nm missed the measured one by 4 percentage points in the median, but by 19 to 28 in copper, TiN and AuAl₂, and in an earlier test by 38 in VN."}, "notes": ["The spectrum is that of independent particles, without local fields or spin–orbit coupling. The free electrons' damping isn't calculated, but taken as 0.1 eV. The transitions between bands are smeared by 0.1 eV, and their lifetimes, which would smooth peaks and dips, are left out.", "A reflectance is a flat surface's at normal incidence, and the colour is that of its mirror reflection in daylight. They and ε are means over polarisations. The film is free-standing and has that mean ε, and the sunlight is AM1.5G. The sphere is far smaller than the wavelength, and a value for a range is a mean over photon energy.", "These are the figures of the magnetic order that is given, and can change much with that order. The plasma energy and colour can be far off if the moments are false.", "The lowest plasmon is taken as the first energy at which ε₁ rises through zero with an ε₂ under 2, or under 5 if that zero is sharp. The strongest peak of energy loss can lie far higher. Over 8 eV ε₁ often grazes zero, so the plasmon can be many eV wide, and another zero could have counted. Its energy hasn't been tested against measurement.", "The remaining notes are on the crystal's structure and ground state.", "r²SCAN puts the magnetic metals Cr, Fe and Co too low in energy beside many of their compounds, so one that has been made can seem unstable, most of all where that element is among its competing phases.", "r²SCAN can give a metal moments that are too large, or that the real one lacks, and can choose the wrong order."], "values": {"unscreened_plasma_energy_of_free_electrons_eV": 3.13, "least_unscreened_plasma_energy_over_polarisations_eV": 2.43, "polarisation_of_plasmon_and_onset": "across c", "lowest_plasmon_eV": 10.85, "interband_onset_eV": null, "reflectance_percent": {"450 nm": 65, "550 nm": 67, "633 nm": 65, "650 nm": 64}, "permittivity_at_633_nm": {"ε1": 1.5, "ε2": 43}, "interband_ε2": {"0.5 eV": 78, "0.75 eV": 61, "1 eV": 41, "1.25 eV": 38, "1.5 eV": 41, "2 eV": 43, "3 eV": 21, "5 eV": 7.3}, "colour_CIELAB": {"L*": 85, "a*": -1, "b*": 1, "C*": 1}, "sunlight_absorbed_by_an_opaque_piece_percent": 35, "daylight_through_a_10_nm_film_percent": 11, "width_of_hyperbolic_range_eV": 0.0, "absorption_of_a_small_sphere_in_water_um2_per_um3": {"400 to 700 nm": 8.7, "700 to 1350 nm": 3.3}, "mean_interband_ε2_from_800_to_2500_nm": 49}, "structure": {"cell": {"a": 3.543, "c": 10.643}, "sites": [["Ti", "1a", 0, 0, 0], ["Cr", "2g", 0, 0, 0.3364], ["Ni", "1c", 0.5, 0.5, 0], ["Ni", "2e", 0, 0.5, 0.5], ["Ni", "2h", 0.5, 0.5, 0.3336], ["Ni", "4i", 0, 0.5, 0.1684]], "relaxed_in": "r²SCAN", "starting_structure": "a calculated one from the Alexandria database"}, "ground_state": {"method": "r²SCAN", "program": "dft", "energy_above_hull_meV_per_atom": 25, "magnetic_order": "ferromagnetic"}, "notes_on_the_results": {"notes": ["The free electrons' plasma energy is 3.13 eV (3.4 across c and 2.4 along c). The plasmon is given for light polarised across c, where the crystal conducts best. That polarisation's ε₁ first rises through zero at 0.91 eV, but with an ε₂ of 43 that is too damped to count as a plasmon. The lowest zero that is sharp, or has little loss, is the plasmon at 10.85 eV.", "For light polarised across c, the ε₂ of the transitions between bands is already over 1 at 0.3 eV, the lowest energy that is looked at, so no onset is given. A clear window, in which it stays under 1 just above the plasmon, is looked for only where the plasmon lies under 5 eV.", "The absorption of a small sphere of it in water has no strong, clear peak between 0.5 and 5 eV, but rises to 73 μm² per μm³ by 5 eV. The sphere's plasmon needs ε₁ near −3.5 and a small ε₂.", "From 0.3 eV, the lowest energy that is looked at, to 0.71 eV, ε₁ is negative for one polarisation and positive for another. But to count as hyperbolic it has to be larger in size than ε₂ in both, and no such range is 0.05 eV wide. Within that stretch it comes nearest at 0.51 eV, where ε is −21 + 78i across c and 25 + 98i along c."]}, "run_times": {"this_property": ["r²SCAN single point with independent-particle optics (12 atoms, 784 k-points, 196-point k-mesh for the optics, 211 bands, k·p interpolation between the k-points, spin-polarised): 79 s on 16 vCPUs (AMD EPYC)."]}}